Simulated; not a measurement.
{"formula": "ScMnRuSi2", "space_group": "I-4m2", "property": "electric field gradients and quadrupole couplings", "method": {"name": "r²SCAN", "program": "dft", "known_error": "In our tests on 74 crystals, none a known magnet or with a U, 83 quadrupole couplings lay typically 10% from the measured ones, but small ones can be far off, and in four salts with nearly degenerate d orbitals Fe's Mössbauer splittings were mostly 1.6 to 3 times too large."}, "notes": ["The gradients are for atoms at rest. Vzz is the tensor's principal value of largest size. A coupling is the size of eQVzz/h, for the isotope's tabulated quadrupole moment Q (Stone, IAEA, INDC(NDS)-0833, 2021).", "The gradients are those of the magnetic state, whose order, uneven filling of the orbitals or slight distortion can give a site a gradient or an asymmetry that the structure's symmetry forbids. Where it makes a site's atoms differ, the largest is given. An NQR line leaves out the hyperfine field of that order, which would split it.", "The remaining notes are on the crystal's structure and ground state.", "r²SCAN can give a metal moments that are too large, or that the real one lacks, and can choose the wrong order."], "caution": "Some of these results are doubtful; see the notes after them.", "values": {"sites": {"Sc": {"Vzz_1e21_V_per_m2": -1.88, "asymmetry": 0.0, "Vzz_axis": "along c", "isotope": "45Sc", "quadrupole_coupling_size_MHz": 9.99, "highest_NQR_line_MHz": 2.14}, "Mn": {"Vzz_1e21_V_per_m2": 3.41, "asymmetry": 0.0, "isotope": "55Mn", "quadrupole_coupling_size_MHz": 27.2, "highest_NQR_line_MHz": 8.16}, "Ru": {"Vzz_1e21_V_per_m2": 3.96, "asymmetry": 0.0, "isotope": "101Ru", "quadrupole_coupling_size_MHz": 44.0, "highest_NQR_line_MHz": 13.2}, "Si": {"Vzz_1e21_V_per_m2": -0.55, "asymmetry": 0.72}}}, "structure": {"cell": {"a": 3.88, "c": 10.178}, "sites": [["Sc", "2a", 0, 0, 0], ["Mn", "2c", 0, 0.5, 0.25], ["Ru", "2d", 0, 0.5, 0.75], ["Si", "4e", 0, 0, 0.3848]], "relaxed_in": "r²SCAN", "starting_structure": "a calculated one from the Alexandria database"}, "ground_state": {"method": "r²SCAN", "program": "dft", "energy_above_hull_meV_per_atom": 18, "magnetic_order": "ferromagnetic"}, "notes_on_the_results": {"notes": ["At Mn, Ru and Si, a coarser mesh of k-points may change the gradient by up to a quarter, or by 0.04 × 10²¹ V/m² where it is small."]}, "run_times": {"this_property": ["r²SCAN single point with electric field gradients, 2 runs (5 atoms, spin-polarised): 26 s (3,087 k-points) and 45 s (5,400 k-points) on 16 vCPUs (AMD EPYC)."]}}